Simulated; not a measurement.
{"formula": "Zr3Tc2Cu", "space_group": "P4/mmm", "property": "plasma frequency and Fermi velocity", "method": {"name": "r²SCAN", "program": "The DFT code and BoltzTraP2 26.3.1", "known_error": "In our tests on 28 metals, its plasma frequencies missed the measured ones by 13% in the median and were mostly too high, most of all in the magnets Fe and FeSn, at 1.7 and 2.6 times the measured."}, "notes": ["BoltzTraP2 interpolated the bands from 462 irreducible k-points. The sums over the Fermi surface are at 300 K, without spin–orbit coupling. The plasma frequency is Drude's, unscreened. All electrons are taken to have one mean free path λ, which isn't calculated. Correlations that make electrons heavier are left out."], "values": {"plasma_frequency_eV": 4.97, "rms_fermi_velocity_1e5_m_per_s": 4.74, "resistivity_times_mean_free_path_1e-16_ohm_m2": 10.0, "lowest_plasma_frequency_eV": 4.71, "highest_plasma_frequency_eV": 5.47, "resistivity_times_mean_free_path_along_best_axis_1e-16_ohm_m2": 8.58, "resistivity_times_mean_free_path_along_worst_axis_1e-16_ohm_m2": 11.0}, "structure": {"cell": {"a": 3.304, "c": 9.678}, "sites": [["Zr", "1a", 0, 0, 0], ["Zr", "2g", 0, 0, 0.3294], ["Tc", "2h", 0.5, 0.5, 0.173], ["Cu", "1d", 0.5, 0.5, 0.5]], "relaxed_in": "r²SCAN", "starting_structure": "a calculated one from the Open Quantum Materials Database"}, "ground_state": {"method": "r²SCAN", "program": "dft", "energy_above_hull_meV_per_atom": 0, "magnetic_order": "none"}, "notes_on_the_results": {"notes": ["The plasma frequency is 4.71 eV in the ab plane and 5.47 along c, with a root mean square of 4.97. On their own k-mesh, these sums have 0.74 states per eV and atom at the Fermi level.", "The resistivity times λ is 11.0 × 10⁻¹⁶ Ω m² in the ab plane and 8.58 along c, with a harmonic mean of 10.0."]}, "run_times": {"this_property": ["r²SCAN single point with band energies, 4 runs (6 atoms, 392 k-points): from 25 s (bands at 84 k-points) to 36 s (bands at 192 k-points) on 4 vCPUs (Intel Xeon), summing to 2.0 min.", "r²SCAN single point with band energies (6 atoms, 392 k-points, bands at 462 k-points): 11 s on 16 vCPUs (Intel Xeon).", "BoltzTraP2, band interpolation and Boltzmann transport, 3 runs (6 atoms, 4 bands): from 6 s (84 irreducible k-points) to 6 s (462 irreducible k-points) on 4 vCPUs (Intel Xeon), summing to 18 s.", "Together these used 12 vCPU-minutes."]}}